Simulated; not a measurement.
{"formula": "ZrVPt6", "space_group": "P4/mmm", "property": "relaxed structure and formation energy", "method": {"name": "r²SCAN", "program": "our DFT code", "known_error": "On magnetic metals in our tests, it missed measured formation enthalpies by 0.08 eV per atom and volumes by 2% on average. Its competing phases and elements may have used any of our builds. Put on one zero, their energies agreed within 0.13 meV per atom in nine of ten, but about one magnetic run in fifty ended in another state."}, "notes": ["A learned potential took the relaxation's first steps, and DFT finished it. No distortion of lower symmetry was looked for, except any that an order of spins or orbitals brings, so the crystal may be unstable against one.", "The values with spin–orbit coupling rest on a further run, with no atom moved and the spins started along c. All the others leave it out. In our tests on six compounds, our DFT code and VASP differed by 0.01 eV per atom on average in the coupling's effect on the formation energy.", "The hull is built from a list of measured and predicted phases of these elements, in the same method. Most of those were relaxed by a learned potential and then loosely by DFT, which in a few left the potential's cell as it was.", "In our tests the cohesive energies of 22 transition metals missed by 0.4 eV per atom on average, and a compound carries its elements' errors in proportion.", "The states at the Fermi level are averaged over about 0.1 eV.", "A label such as Pt1 counts that element's sites, in the structure's order.", "The formation energy is relative to ω-Zr (lower in r²SCAN than its usual form), bcc V and fcc Pt.", "Our list of phases has no other structure of this formula, so none was compared.", "r²SCAN can give a metal moments that are too large, or that the real one lacks, and can choose the wrong order."], "values": {"formation_energy_eV_per_atom": -0.801, "energy_above_hull_meV_per_atom": 21, "cohesive_energy_eV_per_atom": 6.36, "band_gap_eV": 0.0, "states_at_fermi_level_per_eV_per_atom": 0.47, "unenhanced_sommerfeld_coefficient_mJ_per_K2_per_mol_of_atoms": 1.11, "density_g_per_cm3": 17.47, "volume_Å3_per_atom": 15.59, "magnetic_order": "ferromagnetic", "kind_of_order_is_decided_in_this_method": true, "net_moment_μB_per_formula_unit": 1.59, "formation_energy_with_spin_orbit_eV_per_atom": -0.776, "band_gap_with_spin_orbit_eV": 0.0, "states_at_fermi_level_with_spin_orbit_per_eV_per_atom": 0.47, "dimensions_of_bonding": 3, "is_polar": false, "nearest_neighbours_Å": {"Pt–Pt": 2.77, "V–Pt": 2.77, "Zr–Pt": 2.81}, "neighbours": {"Zr": "12 Pt (4 at 2.81 and 8 at 2.84 Å) [cuboctahedron]", "V": "12 Pt (8 at 2.77 and 4 at 2.81 Å) [cuboctahedron]", "Pt1": "4 Zr at 2.81 Å and 8 Pt at 2.84 Å [cuboctahedron]", "Pt2": "8 Pt at 2.77 Å and 4 V at 2.81 Å [cuboctahedron]", "Pt3": "2 V at 2.77 Å, 8 Pt (2 at 2.77, 4 at 2.81 and 2 at 2.84 Å) and 2 Zr at 2.84 Å [cuboctahedron]"}, "shortest_distances_of_other_pairs_Å": {"Zr–V": 3.96, "Zr–Zr": 3.97, "V–V": 3.97}, "lowest_mixture_of_other_formulas": [{"formula": "VPt3", "space_group": "Pm-3m", "share_of_atoms": 0.5, "formation_energy_eV_per_atom": -0.524, "structure_is_from": "the Materials Project"}, {"formula": "ZrPt3", "space_group": "P6_3/mmc", "share_of_atoms": 0.5, "formation_energy_eV_per_atom": -1.119, "structure_is_from": "the Materials Project"}], "energy_above_that_mixture_meV_per_atom": 21}, "structure": {"cell": {"a": 3.967, "c": 7.925}, "sites": [["Zr", "1a", 0, 0, 0], ["V", "1b", 0, 0, 0.5], ["Pt", "1c", 0.5, 0.5, 0], ["Pt", "1d", 0.5, 0.5, 0.5], ["Pt", "4i", 0, 0.5, 0.2562]], "relaxed_in": "r²SCAN", "before_relaxation": {"source": "a calculated one from the Alexandria database", "space_group": "P4/mmm", "cell": {"a": 3.986, "c": 7.995}, "sites": [["Zr", "1a", 0, 0, 0], ["V", "1b", 0, 0, 0.5], ["Pt", "1c", 0.5, 0.5, 0], ["Pt", "1d", 0.5, 0.5, 0.5], ["Pt", "4i", 0, 0.5, 0.2576]]}}, "run_times": {"relaxation_and_ground_state": ["The learned potential PET-OMat, first guess at the structure, which DFT may not use (8 atoms): 10 s on 4 vCPUs (AMD EPYC).", "Our DFT code, r²SCAN single point, 10 runs: from 8 s (8 atoms, 64 k-points, spin-polarised) to 42 s (8 atoms, 784 k-points, spin-polarised) on 4 vCPUs (AMD EPYC), summing to 3.6 min.", "Our DFT code, r²SCAN single point, 6 runs (spin-polarised): from 11 s (16 atoms, 196 k-points, light settings) to 45 s (32 atoms, 108 k-points, light settings) on 16 vCPUs (AMD EPYC), summing to 2.2 min.", "Our DFT code, r²SCAN relaxation (8 atoms, 294 k-points, spin-polarised, 4 steps): 10 s on 16 vCPUs (AMD EPYC).", "Our DFT code, r²SCAN single point with band energies (8 atoms, 784 k-points, bands at 178 k-points, spin-polarised): 15 s on 16 vCPUs (AMD EPYC).", "Our DFT code, r²SCAN single point with density of states (8 atoms, 144 k-points, 1,152-point k-mesh for the density of states, spin-polarised): 15 s on 16 vCPUs (AMD EPYC).", "Our DFT code, r²SCAN+SOC single point with density of states (8 atoms, 144 k-points, 1,152-point k-mesh for the density of states): 30 s on 16 vCPUs (AMD EPYC).", "Together these used 70 vCPU-minutes."]}}